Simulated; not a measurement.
{"formula": "TlBiHgF6", "space_group": "P-31c", "property": "Bader charges", "method": {"name": "r²SCAN, with Bader's analysis of the density", "program": "our DFT code", "known_error": "In our tests on over 100 crystals, our DFT code's and VASP's mean charges of an element differed by 0.01 e in the median, and by about 0.3 e at most, in perchlorates, where our DFT code's match a calculation with all the electrons."}, "notes": ["A Bader charge is not an oxidation state: in a salt it's usually smaller, and in an alloy it also counts how the atoms share the space.", "Our own script averages the atoms' charges, and gives any maximum of the density on a bond between two like atoms of a non-metal or metalloid to those atoms.", "The values leave out spin–orbit coupling."], "caution": "The crystal's structure or ground state is in some doubt; see the notes after the results.", "structure": {"cell": {"a": 6.288, "c": 10.696}, "sites": [["Tl", "2b", 0, 0, 0], ["Bi", "2c", "1/3", "2/3", 0.25], ["Hg", "2d", "2/3", "1/3", 0.25], ["F", "12i", 0.0054, 0.3754, 0.142]], "relaxed_in": "r²SCAN", "starting_structure": "a calculated one from the Alexandria database"}, "values": {"mean_charges_e": {"Tl": 0.92, "Bi": 2.24, "Hg": 1.33, "F": -0.75}, "mean_basin_volumes_Å3": {"Tl": 32.6, "Bi": 18.4, "Hg": 19.5, "F": 17.9}}, "ground_state": {"method": "r²SCAN", "program": "our DFT code", "energy_above_hull_meV_per_atom": 94, "magnetic_order": "none"}, "notes_on_the_results": {"notes": ["The basins leave out 3% of the cell, where the density is under 0.001 electrons per bohr³.", "The remaining notes are on the crystal's structure and ground state.", "Spin–orbit coupling narrows the gap in r²SCAN little, if at all. In our tests on such compounds of Pb, Bi or Po, that gap was typically 20 to 30% narrower than HSE06's, which may itself be too wide."]}, "run_times": {"this_property": ["Our DFT code, r²SCAN single point with Bader charges (18 atoms, 144 k-points): 26 s on 4 vCPUs (Intel Xeon)."]}}